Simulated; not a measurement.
{"formula": "AmPN3", "space_group": "C222_1", "property": "orbital make-up of the electronic states", "method": {"name": "r²SCAN, with Löwdin's projections of the states", "program": "our DFT code", "known_error": "In our tests on 61 crystals, our DFT code and VASP agreed within 0.05 eV on a centre and 1 point on a share nine times in ten, but another choice of orbitals often changes a share by 10 to 60% of itself, and typically moves a centre by 0.1 eV, or by 0.3 for an early metal's d and 0.7 for a metal's p."}, "notes": ["Our DFT code projects the states on free atoms' orbitals, made orthogonal by Löwdin's method, and our own script averages over energy, so counts and shares are approximate.", "A shell's centre is the mean energy of the middle 80% of its filled states, over all its element's atoms, and its marks are the means around their 10% and 90% points. Its count includes its share of the bonds, so a formally empty shell has one too.", "What a shell has below the lowest energy that is counted, as in the 2s bands of N, O and F, is left out, so its count can be short.", "Energies are from the Fermi level, and states are counted down to −12 eV. A shell may have gaps between its marks, so its centre is a mean and needn't be a level. Weight in a distant band can pull a mark far out, and the centre too.", "In reality the 5f states of Am are much changed by spin–orbit coupling and by correlation, which are left out, so their figures are only a rough guide.", "Densities of states are of both spins, and are converged to about 5%, except beside narrow peaks and in dips. Those at the Fermi level are averaged over about 0.1 eV, so beside a steep edge they take in its tail.", "The rest of the states lies in shells that aren't named, such as most elements' outer s, or in no orbital, as between the atoms. Most metals' empty p shells aren't projected on, so their neighbours' counts and shares take in part of that weight.", "The d shell of Am is wide enough to take in part of the neighbours' states, so its weight in the filled states and at the Fermi level can be too high.", "The remaining notes are on the crystal's structure and ground state.", "Rough estimates, from structures that learned potentials relaxed, put some other structures of this formula higher, and DFT didn't calculate them.", "Nearly all the compounds of Am from which the hull is built are copies of like elements' compounds, so a missing competing phase is likelier than usual.", "A partly filled 5f shell has several states in r²SCAN, and a calculation can end in one that is up to 0.1 eV per atom above the lowest, with another gap and another ranking of the magnetic orders. In our tests, r²SCAN's volumes for metals with moments on americium ran from 4 to 15% too large. In our tests against measurement, r²SCAN bound trivalent americium too weakly, by about 0.8 eV for each Am atom, and tetravalent by 0.4. So it can make americium divalent where it really isn't.", "The ground state's moments on americium are the spins alone, without the orbital moments that spin–orbit coupling brings. In trivalent americium, the usual kind, the orbital moment cancels the spin, so americium may really have no moment.", "DFT can miss strong correlation in the 5f bands of americium, so the real states at the Fermi level may be quite different.", "r²SCAN can give a metal moments that are too large, or that the real one lacks, and can choose the wrong order."], "caution": "The crystal's structure or ground state is in some doubt; see the notes after the results.", "structure": {"cell": {"a": 5.136, "b": 11.923, "c": 4.312}, "sites": [["Am", "4b", 0, 0.1641, 0.25], ["P", "4b", 0, 0.4195, 0.25], ["N", "4a", 0.6563, 0, 0], ["N", "8c", 0.2225, 0.3337, 0.3645]], "relaxed_in": "r²SCAN", "starting_structure": "a guess, made by putting other elements into another crystal's structure, with its cell estimated from like compounds, by learned potentials and a fit to DFT's volumes"}, "values": {"filled_shells": {"Am 6d": {"electrons_per_atom": 1.4, "centre_eV": -3.78, "lower_mark_eV": -6.5, "upper_mark_eV": -1.4}, "Am 5f": {"electrons_per_atom": 6.1, "centre_eV": -1.42, "lower_mark_eV": -2.7, "upper_mark_eV": -0.7}, "P 3p": {"electrons_per_atom": 1.3, "centre_eV": -6.36, "lower_mark_eV": -9.3, "upper_mark_eV": -3.6}, "N 2p": {"electrons_per_atom": 4.1, "centre_eV": -3.46, "lower_mark_eV": -7.1, "upper_mark_eV": -1.2}}, "states_at_the_fermi_level_per_eV_per_atom": 0.11, "mean_states_per_eV_per_atom_in_ranges_from_the_fermi_level": {"−1.5 to 0 eV": 0.75, "−0.3 to 0 eV": 0.13, "0 to 0.3 eV": 0.42, "0 to 1.5 eV": 0.25}, "shares_at_the_fermi_level_percent": {"Am 5f": 63, "N 2p": 27, "Am 6d": 4, "P 3p": 1, "the rest": 5}, "states_at_the_fermi_level_per_eV_per_atom_of_its_element": {"Am 6d": 0.021, "Am 5f": 0.36, "P 3p": 0.005, "N 2p": 0.052}}, "ground_state": {"method": "r²SCAN", "program": "our DFT code", "energy_above_hull_meV_per_atom": 59, "magnetic_order": "ferromagnetic"}, "notes_on_the_results": {"notes": ["Within 1.5 eV of the Fermi level the density of states, per eV and atom and averaged over about 0.1 eV, is highest (1.66) at −1.10 eV. It stays above half of that from −2.18 to −0.83 eV, which reaches beyond those 1.5 eV. Within 1.5 eV of the Fermi level it is lowest (0.039) at +0.60 eV.", "The remaining notes are on the crystal's structure and ground state.", "The ground state's bands, in r²SCAN, touch or overlap only slightly, and that functional can close a real gap.", "Spin–orbit coupling takes the ground state's density of states at the Fermi level from 0.11 to 0.09 per eV per atom."]}, "run_times": {"this_property": ["Our DFT code, r²SCAN single point with density of states (10 atoms, 8×8×8 k-mesh, 2,940-point k-mesh for the density of states, spin-polarised): 2.5 min on 16 vCPUs (Intel Xeon)."]}}